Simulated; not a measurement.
{"formula": "C10H24N2O4", "space_group": "C2/m", "property": "band gap", "method": {"name": "HSE06, without phonons or spin–orbit coupling, but for the values that name the coupling", "program": "dft", "known_error": "In our tests on crystals of molecules or rare-gas atoms, HSE06's gap was 2 to 4.6 eV narrower than our G₀W₀'s and 3.8 narrower than one measured band gap, though 0.3 above one edge of absorption."}, "notes": ["HSE06's band edges were sought on its k-mesh, at points where the ground state's bands lie at or near their edges, and where its own levels pointed to a narrower gap. So a place that symmetry doesn't fix is usually taken from those bands, and is only rough.", "Coordinates of k are in the reciprocal axes of the conventional cell."], "structure": {"cell": {"a": 11.184, "b": 7.644, "c": 8.585, "beta": 113.65}, "sites": [["C", "4g", 0, 0.1023, 0], ["C", "4i", 0.2612, 0, 0.725], ["C", "4i", 0.388, 0, 0.6984], ["C", "8j", 0.181, 0.1639, 0.6511], ["H", "4i", 0.2141, 0, 0.9388], ["H", "4i", 0.3665, 0, 0.5627], ["H", "8j", 0.0538, 0.3839, 0.2444], ["H", "8j", 0.0929, 0.1653, 0.6763], ["H", "8j", 0.153, 0.167, 0.5139], ["H", "8j", 0.1495, 0.3873, 0.0329], ["H", "8j", 0.2373, 0.2817, 0.707], ["O", "8j", 0.0902, 0.1758, 0.9729], ["N", "4i", 0.2972, 0, 0.9136]], "relaxed_in": "r²SCAN+rVV10", "starting_structure": "a measured one from the Crystallography Open Database"}, "values": {"band_gap_eV": 5.36, "gap_type": "indirect", "valence_top_at": "near k = (0.02, 0.41, −0.34)", "conduction_bottom_at": "Γ", "least_direct_gap_eV": 5.44, "least_direct_gap_at": "near k = (0, 0.25, 0)", "band_gap_with_spin_orbit_eV": 5.36}, "ground_state": {"method": "r²SCAN+rVV10", "program": "dft", "energy_above_hull_meV_per_atom": 57, "band_gap_eV": 4.06, "magnetic_order": "none"}, "notes_on_the_results": {"notes": ["Spin–orbit coupling doesn't change the gap in r²SCAN on this structure, and so is taken not to change HSE06's.", "The remaining notes are on the crystal's structure and ground state.", "Its volume ends 8% smaller and its cell's c ends 8% shorter than in the measured structure from which it began. The calculation leaves out thermal and zero-point expansion."]}, "run_times": {"this_property": ["HSE06 single point with band energies (40 atoms, 18 k-points, bands at 7 k-points): 17 s on 16 vCPUs (AMD EPYC).", "r²SCAN single point (40 atoms, 30 k-points): 10 s on 4 vCPUs (AMD EPYC).", "r²SCAN single point (40 atoms, 147 k-points): 9 s on 16 vCPUs (AMD EPYC).", "r²SCAN single point with band energies, 2 runs (40 atoms, 30 k-points): 6 s (bands at 37 k-points) and 9 s (bands at 69 k-points) on 16 vCPUs (AMD EPYC).", "r²SCAN+SOC single point with band energies (40 atoms, 30 k-points, with a search for the band edges over many further k-points): 17 s on 16 vCPUs (AMD EPYC).", "Together these used 16 vCPU-minutes.", "Of these, the runs added for a study of the band edges with spin–orbit coupling (methods run: r²SCAN, r²SCAN+SOC) used 12 vCPU-minutes.", "A calculation may also rest on runs that weren't added for it."]}}